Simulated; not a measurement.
{"series": "CHC(O)CO*, on the clean faces of conductors", "what_changes": "the face", "about": "These values are gathered from the members' own records, and the series may have further members that aren't given here. A pair of members is compared in the methods that have both. The methods disagree on it if two put it in opposite orders, each by more than any stated margin, and it's otherwise too close to tell if one is within that margin. Signs are counted likewise. A percentage is null where the mean size is within the margin. Agreement between methods doesn't show that they're right.", "quantities": [{"quantity": "the energy of 3 CH4(g) + 2 H2O(g) → CHC(O)CO* + 7.5 H2(g), in eV", "methods_and_checks": ["Plane-wave PAW DFT. rev-vdW-DF2 made the structures and vibrations, from starts that learned potentials proposed, and r²SCAN+rVV10, optB88-vdW and RPBE are single points on those structures. optB88-vdW is close kin to rev-vdW-DF2, so their agreement shows little, and RPBE has no dispersion, so it binds large fragments too weakly. A star marks what is adsorbed. Each fragment is alone in its cell on a clean face, where a film that grows is crowded and rough. Energies are electronic, with no zero-point energy unless they say so. Against 9 binding energies of H, O and small molecules on Ru, Rh and Ir, derived from measurements, the mean absolute error was 0.33 eV (29% of the mean size) in rev-vdW-DF2, 0.49 (43%) in r²SCAN+rVV10, 0.33 (29%) in optB88-vdW and 0.29 (25%) in RPBE. In rev-vdW-DF2, all of them were too strong. RPBE's error is mostly that of NH₃ and two alkanes, which it binds too weakly or not at all. In rev-vdW-DF2, 7 differences between them of over 0.2 eV (0.61 on average) were 25% off, and 100% had the right sign. So rev-vdW-DF2 missed our pass mark (0.2 eV and 25%, with differences under 50% off and 85% right in sign). Trends between faces are barely tested. No measured case had a halogen, a precursor or a large ligand, or was on Mo or a compound."], "members": [{"member": "Cu(111)", "rev-vdW-DF2": 6.28, "r²SCAN+rVV10": 6.72, "optB88-vdW": 6.15, "RPBE": 7.4}, {"member": "Ir(100)", "rev-vdW-DF2": 3.88, "r²SCAN+rVV10": 4.27, "optB88-vdW": 3.85, "RPBE": 5.28}], "agreement": {"margin": 0.05, "all methods but RPBE": {"on_each_member's_sign": {"agree": 2, "disagree": 0}, "on_each_pair's_order": {"agree": 1, "disagree": 0}}, "all methods": {"on_each_member's_sign": {"agree": 2, "disagree": 0}, "on_each_pair's_order": {"agree": 1, "disagree": 0}}, "r²SCAN+rVV10 against rev-vdW-DF2": {"on_each_member's_sign": {"agree": 2, "disagree": 0}, "on_each_pair's_order": {"agree": 1, "disagree": 0}, "mean_difference": 0.415, "mean_absolute_difference_as_percent_of_the_mean_size": 8.2, "mean_absolute_difference_in_changes_between_members_as_percent_of_their_mean_size": 2.1}, "optB88-vdW against rev-vdW-DF2": {"on_each_member's_sign": {"agree": 2, "disagree": 0}, "on_each_pair's_order": {"agree": 1, "disagree": 0}, "mean_difference": -0.08, "mean_absolute_difference_as_percent_of_the_mean_size": 1.6, "mean_absolute_difference_in_changes_between_members_as_percent_of_their_mean_size": 4.2}, "RPBE against rev-vdW-DF2": {"on_each_member's_sign": {"agree": 2, "disagree": 0}, "on_each_pair's_order": {"agree": 1, "disagree": 0}, "mean_difference": 1.26, "mean_absolute_difference_as_percent_of_the_mean_size": 24.8, "mean_absolute_difference_in_changes_between_members_as_percent_of_their_mean_size": 11.7}}}]}